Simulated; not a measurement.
{"formula": "Cs4Tc6S13", "space_group": "C2/c", "property": "orbital make-up of the electronic states", "method": {"name": "r²SCAN+rVV10, with Löwdin's projections of the states", "program": "our DFT code", "known_error": "In our tests on 61 crystals, our DFT code and VASP agreed within 0.05 eV on a centre and 1 point on a share nine times in ten, but another choice of orbitals often changes a share by 10 to 60% of itself, and typically moves a centre by 0.1 eV, or by 0.3 for an early metal's d and 0.7 for a metal's p."}, "notes": ["Our DFT code projects the states on free atoms' orbitals, made orthogonal by Löwdin's method, and our own script averages over energy, so counts and shares are approximate.", "A shell's centre is the mean energy of the middle 80% of its filled states, over all its element's atoms, and its marks are the means around their 10% and 90% points. Its count includes its share of the bonds, so a formally empty shell has one too.", "Energies are from the valence-band top, and states are counted down to −12 eV, or −17 for Cs 5p and S 3p. A shell may have gaps between its marks, so its centre is a mean and needn't be a level. Weight in a distant band can pull a mark far out, and the centre too.", "The shares of the highest filled and the lowest empty state are means over any states that are degenerate with them. Those within 0.3 eV can differ, since a flatter band nearby can outweigh that state.", "The rest of the states lies in shells that aren't named, such as most elements' outer s, or in no orbital, as between the atoms. Most metals' empty p shells aren't projected on, so their neighbours' counts and shares take in part of that weight.", "The empty d shell of Cs isn't projected on, so the other atoms' shares take in part of that weight.", "These states are calculated without spin–orbit coupling, which would split Cs 5p.", "The remaining notes are on the crystal's structure and ground state.", "The gap in r²SCAN+rVV10 is typically 20 to 30% too narrow, by our tests."], "values": {"filled_shells": {"Cs 5p": {"electrons_per_atom": 6.0, "centre_eV": -8.56, "lower_mark_eV": -9.0, "upper_mark_eV": -7.9}, "Tc 4d": {"electrons_per_atom": 5.7, "centre_eV": -3.41, "lower_mark_eV": -5.8, "upper_mark_eV": -1.1}, "S 3p": {"electrons_per_atom": 4.5, "centre_eV": -3.24, "lower_mark_eV": -5.8, "upper_mark_eV": -0.8}}, "shares_within_0.3_eV_of_the_valence_band_top_percent": {"S 3p": 85, "Tc 4d": 10, "the rest": 4}, "shares_within_0.3_eV_of_the_conduction_band_bottom_percent": {"Tc 4d": 82, "S 3p": 14, "the rest": 4}, "shares_of_the_highest_filled_state_percent": {"S 3p": 83, "Tc 4d": 13, "the rest": 4}, "shares_of_the_lowest_empty_state_percent": {"Tc 4d": 99, "S 3p": 1, "the rest": 1}}, "structure": {"cell": {"a": 9.969, "b": 17.118, "c": 13.585, "beta": 100.73}, "sites": [["Cs", "8f", 0.203, 0.0196, 0.2775], ["Cs", "8f", 0.2191, 0.3782, 0.4188], ["Tc", "8f", 0.1331, 0.2159, 0.0786], ["Tc", "8f", 0.1421, 0.205, 0.8905], ["Tc", "8f", 0.1519, 0.3415, 0.9771], ["S", "4e", 0, 0.8607, 0.25], ["S", "8f", 0.0071, 0.4642, 0.9373], ["S", "8f", 0.0419, 0.1812, 0.3264], ["S", "8f", 0.0464, 0.2614, 0.5516], ["S", "8f", 0.1321, 0.0911, 0.9949], ["S", "8f", 0.1483, 0.3428, 0.1524], ["S", "8f", 0.1667, 0.3226, 0.8048]], "relaxed_in": "r²SCAN+rVV10", "starting_structure": "a calculated one from the Materials Project"}, "ground_state": {"method": "r²SCAN+rVV10", "program": "our DFT code", "energy_above_hull_meV_per_atom": 0, "magnetic_order": "none"}, "notes_on_the_results": {"notes": ["The highest energy at which Cs 5p holds most of the states is −8.14 eV, and the next band begins 1.95 eV above that."]}, "run_times": {"this_property": ["Our DFT code, r²SCAN+rVV10 single point with density of states (46 atoms, 3×3×3 k-mesh, 245-point k-mesh for the density of states): 6.1 min on 16 vCPUs (AMD EPYC)."]}}